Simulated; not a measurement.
{"formula": "ZrNi6In", "space_group": "P4/mmm", "property": "electric field gradients and quadrupole couplings", "method": {"name": "r²SCAN", "program": "our DFT code", "known_error": "In our tests on 74 crystals, none a known magnet or with a U, 83 quadrupole couplings lay typically 10% from the measured ones, but small ones can be far off, and in four salts with nearly degenerate d orbitals Fe's Mössbauer splittings were mostly 1.6 to 3 times too large."}, "notes": ["The gradients are for atoms at rest. Vzz is the tensor's principal value of largest size. A coupling is the size of eQVzz/h, for the isotope's tabulated quadrupole moment Q (Stone, IAEA, INDC(NDS)-0833, 2021). A site's number counts its element's sites in the structure's order.", "Spin–orbit coupling is left out, which can move the gradients at and beside In. In our tests it moved some heavy elements' by next to nothing, and Bi's in Bi₂Se₃ by over half.", "The gradients are those of the magnetic state, whose order, uneven filling of the orbitals or slight distortion can give a site a gradient or an asymmetry that the structure's symmetry forbids. Where it makes a site's atoms differ, the largest is given. An NQR line leaves out the hyperfine field of that order, which would split it."], "caution": "Some of these results are doubtful; see the notes after them.", "values": {"sites": {"Zr": {"Vzz_1e21_V_per_m2": 1.68, "asymmetry": 0.0, "isotope": "91Zr", "quadrupole_coupling_size_MHz": 7.17, "highest_NQR_line_MHz": 2.15}, "Ni1": {"Vzz_1e21_V_per_m2": -4.11, "asymmetry": 0.0, "isotope": "61Ni", "quadrupole_coupling_size_MHz": 16.1, "highest_NQR_line_MHz": 8.06}, "Ni2": {"Vzz_1e21_V_per_m2": -1.11, "asymmetry": 0.0, "isotope": "61Ni", "quadrupole_coupling_size_MHz": 4.36, "highest_NQR_line_MHz": 2.18}, "Ni3": {"Vzz_1e21_V_per_m2": -2.57, "asymmetry": 0.07, "isotope": "61Ni", "quadrupole_coupling_size_MHz": 10.1, "highest_NQR_line_MHz": 5.04}, "In": {"Vzz_1e21_V_per_m2": -0.14, "asymmetry": 0.0, "Vzz_axis": "along c", "isotope": "115In", "quadrupole_coupling_size_MHz": 2.65, "highest_NQR_line_MHz": 0.442}}}, "structure": {"cell": {"a": 3.718, "c": 7.347}, "sites": [["Zr", "1a", 0, 0, 0], ["Ni", "1c", 0.5, 0.5, 0], ["Ni", "1d", 0.5, 0.5, 0.5], ["Ni", "4i", 0, 0.5, 0.2505], ["In", "1b", 0, 0, 0.5]], "relaxed_in": "r²SCAN", "starting_structure": "a guess, made by putting other elements into a known structure and scaling its cell"}, "ground_state": {"method": "r²SCAN", "program": "our DFT code", "energy_above_hull_meV_per_atom": 45, "magnetic_order": "ferromagnetic", "kind_of_order_is_decided_in_this_method": false}, "notes_on_the_results": {"notes": ["At In, a coarser mesh of k-points changes the gradient by 13%.", "By Löwdin's projections, In's p orbital along the axis of Vzz holds 0.90 electrons, and the two across it 0.86 each on average. These counts move charge from anions to cations, so they compare only between sites with like neighbours, and to about 0.03 electron. In our tests an imbalance of under 0.2 electron followed the gradient poorly.", "The gradient at Ni1, Ni2 and Ni3 is less sure than the known error says. In our repeats of gradients over 0.3 × 10²¹ V/m² that passed our other checks, our DFT code's and VASP's sizes differed by over a quarter at 17 of 48 sites of Ni and 12 of 44 of Ir, against 4% of all others.", "At Zr, Ni1, Ni2 and Ni3, a coarser mesh of k-points may change the gradient by up to a quarter, or by 0.04 × 10²¹ V/m² where it is small.", "The remaining notes are on the crystal's structure and ground state.", "The magnetic order is undecided, since the lowest states are too close to rank with confidence. DFT often gives a metal weak moments that the real one lacks, so this one's may not be real."]}, "run_times": {"this_property": ["Our DFT code, r²SCAN single point with electric field gradients, 2 runs (8 atoms, spin-polarised): 31 s (1,728 k-points) and 46 s (3,872 k-points) on 16 vCPUs (AMD EPYC).", "Our DFT code, r²SCAN single point (8 atoms, 968 k-points, spin-polarised): 1.8 min on 4 vCPUs (Intel Xeon).", "Together these used 28 vCPU-minutes."]}}